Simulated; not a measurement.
{"formula": "Cs2MnF6", "space_group": "Fm-3m", "property": "band gap", "method": {"name": "HSE06, without phonons or spin–orbit coupling", "program": "dft", "known_error": "In our tests on 44 magnetic insulators of 3d metals, HSE06 missed the measured gap, mostly an edge of absorption, by 0.7 eV on average, and was usually too wide."}, "notes": ["The least direct gap is taken within one spin.", "Excitations within a partly filled d shell can absorb light far below this gap.", "The remaining notes are on the crystal's structure and ground state.", "r²SCAN+U can choose the wrong magnetic order, or give one to a crystal that really has none."], "caution": "The crystal's structure or ground state is in some doubt; see the notes after the results.", "values": {"band_gap_eV": 5.56, "gap_type": "indirect", "valence_top_at": "Γ", "conduction_bottom_at": "X", "least_direct_gap_eV": 5.76, "least_direct_gap_at": "X", "sizes_of_the_largest_moments_within_atomic_spheres_μB": {"Mn": 2.54}}, "structure": {"cell": {"a": 8.945}, "sites": [["Cs", "8c", 0.25, 0.25, 0.25], ["Mn", "4a", 0, 0, 0], ["F", "24e", 0.203, 0, 0]], "relaxed_in": "r²SCAN+U (U = 1.7 eV on Mn)", "starting_structure": "a calculated one from the Materials Project"}, "ground_state": {"method": "r²SCAN+U", "program": "dft", "energy_above_hull_meV_per_atom": 0, "band_gap_eV": 3.99, "magnetic_order": "ferromagnetic", "kind_of_order_is_decided_in_this_method": false}, "notes_on_the_results": {"notes": ["Both edges belong to the majority spin.", "The remaining notes are on the crystal's structure and ground state.", "The magnetic order is undecided, since the lowest states are too close to rank with confidence.", "The gap depends on the order: in r²SCAN+U and on the same k-points, another state, with opposed spins and no net moment, has a gap that is 0.12 eV wider."]}, "run_times": {"this_property": ["HSE06 single point with band energies (9 atoms, 3×3×3 k-mesh, bands at 3 k-points, spin-polarised): 12 s on 16 vCPUs (AMD EPYC)."]}}